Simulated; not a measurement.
{"formula": "Rb3Y2InO6", "space_group": "C2/m", "property": "Bader charges", "method": {"name": "r²SCAN, with Bader's analysis of the density", "program": "our DFT code", "known_error": "In our tests on over 100 crystals, our DFT code's and VASP's mean charges of an element differed by 0.01 e in the median, and by about 0.3 e at most, in perchlorates, where our DFT code's match a calculation with all the electrons."}, "notes": ["A Bader charge is not an oxidation state: in a salt it's usually smaller, and in an alloy it also counts how the atoms share the space.", "Our own script averages the atoms' charges, and gives any maximum of the density on a bond between two like atoms of a non-metal or metalloid to those atoms.", "The remaining notes are on the crystal's structure and ground state.", "The gap in r²SCAN is typically 20 to 30% too narrow, by our tests."], "structure": {"cell": {"a": 5.948, "b": 10.301, "c": 6.789, "beta": 106.96}, "sites": [["Rb", "2a", 0, 0, 0], ["Rb", "4g", 0, 0.3351, 0], ["Y", "4h", 0, 0.1668, 0.5], ["In", "2d", 0, 0.5, 0.5], ["O", "4i", 0.2311, 0, 0.6766], ["O", "8j", 0.2227, 0.3362, 0.6767]], "relaxed_in": "r²SCAN", "starting_structure": "a calculated one from the Alexandria database"}, "values": {"mean_charges_e": {"Rb": 0.81, "Y": 2.19, "In": 1.85, "O": -1.44}, "mean_basin_volumes_Å3": {"Rb": 22.3, "Y": 12.7, "In": 12.8, "O": 15.6}}, "ground_state": {"method": "r²SCAN", "program": "our DFT code", "energy_above_hull_meV_per_atom": 26, "magnetic_order": "none"}, "run_times": {"this_property": ["Our DFT code, r²SCAN single point with Bader charges (12 atoms, 192 k-points): 34 s on 4 vCPUs (Intel Xeon)."]}}